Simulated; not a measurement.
{"formula": "Ca4In3", "space_group": "R-3", "property": "orbital make-up of the electronic states", "method": {"name": "r²SCAN, with Löwdin's projections of the states", "program": "our DFT code", "known_error": "In our tests on 61 crystals, our DFT code and VASP agreed within 0.05 eV on a centre and 1 point on a share nine times in ten, but another choice of orbitals often changes a share by 10 to 60% of itself, and typically moves a centre by 0.1 eV, or by 0.3 for an early metal's d and 0.7 for a metal's p."}, "notes": ["Our DFT code projects the states on free atoms' orbitals, made orthogonal by Löwdin's method, and our own script averages over energy, so counts and shares are approximate.", "A shell's centre is the mean energy of the middle 80% of its filled states, over all its element's atoms, and its marks are the means around their 10% and 90% points. Its count includes its share of the bonds, so a formally empty shell has one too.", "Energies are from the Fermi level, and states are counted down to −17 eV. A shell may have gaps between its marks, so its centre is a mean and needn't be a level. Weight in a distant band can pull a mark far out, and the centre too.", "Densities of states are of both spins, and are converged to about 5%, except beside narrow peaks and in dips. Those at the Fermi level are averaged over about 0.1 eV, so beside a steep edge they take in its tail.", "The rest of the states lies in shells that aren't named, such as most elements' outer s, or in no orbital, as between the atoms. Most metals' empty p shells aren't projected on, so their neighbours' counts and shares take in part of that weight.", "The empty d shell of Ca is projected on for the shares, and not for the counts.", "The d shell of Ca is wide enough to take in part of the neighbours' states, so its weight at the Fermi level can be too high.", "These states are calculated without spin–orbit coupling, which would split In 5p."], "values": {"filled_shells": {"In 5s": {"electrons_per_atom": 1.6, "centre_eV": -5.2, "lower_mark_eV": -6.4, "upper_mark_eV": -2.6}, "In 5p": {"electrons_per_atom": 3.0, "centre_eV": -1.34, "lower_mark_eV": -3.5, "upper_mark_eV": -0.3}}, "states_at_the_fermi_level_per_eV_per_atom": 0.48, "mean_states_per_eV_per_atom_in_ranges_from_the_fermi_level": {"−1.5 to 0 eV": 0.66, "−0.3 to 0 eV": 0.53, "0 to 0.3 eV": 0.35, "0 to 1.5 eV": 0.6}, "shares_at_the_fermi_level_percent": {"In 5p": 50, "Ca 3d": 40, "In 5s": 3, "the rest": 6}, "states_at_the_fermi_level_per_eV_per_atom_of_its_element": {"Ca 3d": 0.34, "In 5s": 0.037, "In 5p": 0.56}}, "structure": {"cell": {"a": 14.635, "c": 6.688}, "sites": [["Ca", "3a", 0, 0, 0], ["Ca", "3b", 0, 0, 0.5], ["Ca", "18f", 0.0513, 0.2529, 0.1663], ["In", "18f", 0.0459, 0.2209, 0.6719]], "relaxed_in": "r²SCAN", "starting_structure": "a calculated one from the Alexandria database"}, "ground_state": {"method": "r²SCAN", "program": "our DFT code", "energy_above_hull_meV_per_atom": 24, "magnetic_order": "none"}, "notes_on_the_results": {"notes": ["Within 1.5 eV of the Fermi level the density of states, per eV and atom and averaged over about 0.1 eV, is highest (0.94) at +1.45 eV. Within 1.5 eV of the Fermi level it is lowest (0.29) at +0.25 eV."]}, "run_times": {"this_property": ["Our DFT code, r²SCAN single point with density of states, 2 runs (14 atoms, 6×6×6 k-mesh, 11×11×11 k-mesh for the density of states): 42 to 57 s each on 16 vCPUs (AMD EPYC).", "Of these, the runs added for the analysis of the shells (methods run: r²SCAN) used 15 vCPU-minutes.", "Of these, the runs added for the analysis of the Fermi level (methods run: r²SCAN) used 11 vCPU-minutes.", "A calculation may also rest on runs that weren't added for it."]}}